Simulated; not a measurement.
{"material": "amorphous Si₀.₈Ti₀.₂O₂ on 4H-SiC", "family": "amorphous insulators on GaN and silicon carbide", "design": {"channel": "4H-SiC", "host": "Si", "guest": "Ti", "share": 0.2, "nitrogen": 0}, "what": "one cell of amorphous Si₀.₈Ti₀.₂O₂", "formula": "Ti8O80Si32", "method": "Quenched from the melt with the learned potential PET-MAD, which also gave the vibrations, and relaxed with its cell in r²SCAN (our DFT code). The gap with vibrations is from one snapshot, so its difference from the gap at rest is noisy. A gap is at Γ. It passes over one filled level for every 20 anions, and up to as many empty ones that are spread over fewer than ten atoms. The optical permittivity is from r²SCAN in VASP.", "check_against_measurements": {"summary": "Barriers for holes were compared with 18 photoemission values from three groups, mostly of simple oxides on GaN. A change of insulator within one group's values was 0.63 eV off, against 1.03 eV for predicting no change, but among the metal oxides alone it was hardly better than predicting no change. Barriers for electrons failed the same check (1.6 eV off, no better than no change), and oxynitrides, the interface's own dipole and the other properties are unchecked.", "properties": {"barrier for holes": {"bar": "missed, with an error in a change of 0.63 eV, where 0.5 was allowed and predicting no change gives 1.03", "least_change_taken_as_resolved": "0.65 eV"}}, "failed": {"barrier for electrons": "an error in a change of 1.63 eV, against a bar of 0.50 and 1.60 for predicting no change"}}, "known_limit": "Against 12 measured cases on GaN and SiC, ten of this method's conduction edges were within about 0.8 eV, as often high as low. MgO's was about 3 eV too low, and that of an oxide of Al and Ti 1.5 eV too high. So a change in the barrier for electrons between insulators was no better than predicting none.", "caveats": ["By our own rule, a cell is partly crystallised if its cations' strongest Bragg peak is over half a perfect crystal's. Glassy ones have 0.15 to 0.4 of it, and some lie between.", "The hybrid's gaps of these glasses can miss those of real films by about 2 eV either way. Silica's is 9.9 eV against a measured 8.9 (Afanas'ev and Stesmans, 2000), and MgO's barriers on GaN are 2.3 eV for holes and 0.1 for electrons, against a measured 1.2 and 2.8 (Supardan and colleagues, 2019)."], "quench_ps": 13.8, "partly_crystallised": false, "density_g_cm3": 2.312, "optical_permittivity_zz": 2.418, "gap_ev": {"r2scan": 3.974, "hse06": 5.274, "dielectric_dependent_pbe0": 7.744, "dielectric_dependent_pbe0_with_vibrations": 7.873}, "cations": {"Si": {"anions_around": 4.0, "median_bond_angstrom": 1.623}, "Ti": {"anions_around": 5.125, "median_bond_angstrom": 1.863}}, "largest_force_left_ev_angstrom": 0.069, "structure_from_learned_potential": {"lattice_angstrom": [[12.253, 0.0, 0.0], [0.0, 12.253, 0.0], [0.0, 0.0, 12.253]], "sites_fractional": [["O", 0.0189, 0.7411, 0.6037], ["O", 0.3279, 0.8188, 0.0288], ["O", 0.8197, 0.5465, 0.2465], ["O", 0.6712, 0.411, 0.34], ["O", 0.4465, 0.5213, 0.7195], ["Si", 0.8471, 0.8075, 0.3437], ["Si", 0.1566, 0.5193, 0.5456], ["O", 0.9034, 0.6506, 0.0651], ["O", 0.3181, 0.7485, 0.4214], ["O", 0.0116, 0.4319, 0.8328], ["O", 0.9444, 0.7421, 0.4034], ["O", 0.7394, 0.0902, 0.4234], ["Si", 0.6381, 0.7174, 0.4656], ["O", 0.3445, 0.6915, 0.8483], ["Si", 0.0377, 0.4261, 0.9634], ["O", 0.8719, 0.5947, 0.5523], ["Si", 0.5851, 0.4709, 0.424], ["O", 0.8751, 0.0549, 0.8347], ["O", 0.457, 0.7043, 0.6289], ["Si", 0.296, 0.0663, 0.1238], ["Si", 0.4026, 0.3984, 0.278], ["O", 0.0735, 0.3193, 0.3256], ["Si", 0.3799, 0.916, 0.9523], ["Si", 0.1937, 0.339, 0.3749], ["Si", 0.3381, 0.2354, 0.7069], ["O", 0.6611, 0.8878, 0.7754], ["O", 0.211, 0.9642, 0.1399], ["O", 0.0779, 0.5887, 0.4623], ["Si", 0.6168, 0.63, 0.9972], ["O", 0.0128, 0.1085, 0.6743], ["O", 0.2021, 0.5527, 0.8117], ["O", 0.2143, 0.75, 0.2159], ["O", 0.2016, 0.0098, 0.6787], ["Ti", 0.7459, 0.8431, 0.6698], ["O", 0.575, 0.4313, 0.551], ["Si", 0.406, 0.5716, 0.1261], ["O", 0.498, 0.6253, 0.0496], ["O", 0.7364, 0.7779, 0.4051], ["O", 0.3808, 0.0239, 0.03], ["O", 0.7996, 0.0932, 0.2168], ["Si", 0.3663, 0.173, 0.3423], ["Si", 0.4617, 0.0744, 0.5641], ["Si", 0.0776, 0.5297, 0.7729], ["Si", 0.8382, 0.0648, 0.3405], ["O", 0.832, 0.7641, 0.2205], ["Ti", 0.2161, 0.226, 0.9356], ["O", 0.5976, 0.3797, 0.7562], ["O", 0.5905, 0.1057, 0.5788], ["O", 0.9291, 0.393, 0.0293], ["O", 0.307, 0.9284, 0.8436], ["Si", 0.8784, 0.1325, 0.1169], ["O", 0.2858, 0.8065, 0.6558], ["Si", 0.9784, 0.6641, 0.503], ["Si", 0.329, 0.7396, 0.2926], ["Ti", 0.2405, 0.6418, 0.9374], ["O", 0.8323, 0.722, 0.7238], ["O", 0.0109, 0.6443, 0.8078], ["O", 0.8129, 0.2098, 0.0318], ["O", 0.402, 0.1266, 0.6695], ["O", 0.6342, 0.5306, 0.9133], ["Si", 0.2741, 0.8486, 0.1484], ["Si", 0.8982, 0.0515, 0.7048], ["O", 0.8731, 0.9371, 0.3478], ["Ti", 0.9885, 0.7892, 0.7387], ["O", 0.2619, 0.5805, 0.5917], ["O", 0.7393, 0.3881, 0.1261], ["O", 0.3785, 0.8514, 0.2347], ["O", 0.6379, 0.7357, 0.9225], ["O", 0.6878, 0.7018, 0.5963], ["O", 0.9772, 0.2034, 0.1697], ["Ti", 0.8661, 0.9524, 0.9416], ["O", 0.072, 0.4992, 0.6467], ["O", 0.8651, 0.34, 0.2956], ["O", 0.2707, 0.4096, 0.2929], ["Si", 0.6286, 0.8641, 0.9033], ["Si", 0.8072, 0.3418, 0.0203], ["O", 0.6281, 0.5948, 0.424], ["O", 0.4366, 0.447, 0.1601], ["Si", 0.7085, 0.0612, 0.5476], ["O", 0.932, 0.8232, 0.9015], ["O", 0.2401, 0.1721, 0.071], ["O", 0.7525, 0.5208, 0.7282], ["O", 0.1843, 0.4041, 0.4885], ["O", 0.464, 0.4622, 0.3754], ["Si", 0.9657, 0.2547, 0.2922], ["Si", 0.7713, 0.422, 0.2525], ["O", 0.7225, 0.9273, 0.9718], ["Ti", 0.4026, 0.8051, 0.5365], ["Si", 0.2351, 0.8956, 0.7369], ["Si", 0.7873, 0.6203, 0.6506], ["Si", 0.6862, 0.4501, 0.8237], ["O", 0.8023, 0.1045, 0.6317], ["O", 0.3476, 0.0896, 0.2423], ["O", 0.1345, 0.7452, 0.9825], ["O", 0.7606, 0.3697, 0.8991], ["Si", 0.8135, 0.6477, 0.1601], ["O", 0.2095, 0.2215, 0.6678], ["O", 0.8915, 0.9159, 0.6842], ["Si", 0.5059, 0.4175, 0.6657], ["O", 0.5326, 0.7891, 0.4552], ["O", 0.407, 0.3311, 0.6482], ["O", 0.6969, 0.6357, 0.1013], ["O", 0.2511, 0.2207, 0.3889], ["O", 0.1364, 0.3412, 0.9772], ["Si", 0.1387, 0.1194, 0.7163], ["O", 0.3296, 0.2504, 0.8397], ["O", 0.3929, 0.6345, 0.2425], ["O", 0.4354, 0.9471, 0.5667], ["O", 0.1356, 0.1357, 0.8493], ["Ti", 0.3511, 0.6348, 0.7041], ["O", 0.4368, 0.2717, 0.2891], ["O", 0.2972, 0.5709, 0.0523], ["Ti", 0.0054, 0.6855, 0.9651], ["O", 0.4274, 0.1213, 0.4453], ["O", 0.1142, 0.8497, 0.7748], ["O", 0.9379, 0.149, 0.3696], ["O", 0.7079, 0.9286, 0.5591], ["O", 0.9226, 0.0235, 0.0567], ["O", 0.506, 0.9013, 0.9209], ["O", 0.0776, 0.549, 0.9917]]}, "structure_after_r2scan": {"lattice_angstrom": [[12.221, -0.194, 0.158], [-0.194, 12.52, -0.039], [0.158, -0.039, 12.027]], "sites_fractional": [["O", 0.0258, 0.7408, 0.6015], ["O", 0.3247, 0.8256, 0.0325], ["O", 0.8253, 0.5384, 0.2488], ["O", 0.6728, 0.4086, 0.348], ["O", 0.4389, 0.5221, 0.7221], ["Si", 0.8533, 0.8053, 0.3385], ["Si", 0.1551, 0.5256, 0.5381], ["O", 0.8909, 0.6342, 0.0534], ["O", 0.3153, 0.7517, 0.4284], ["O", 0.0093, 0.4347, 0.8297], ["O", 0.9516, 0.7491, 0.4008], ["O", 0.7376, 0.0737, 0.4159], ["Si", 0.6398, 0.7147, 0.4644], ["O", 0.338, 0.6904, 0.8529], ["Si", 0.0377, 0.4277, 0.9612], ["O", 0.8732, 0.5998, 0.5456], ["Si", 0.5857, 0.4732, 0.4262], ["O", 0.8761, 0.0467, 0.8291], ["O", 0.4547, 0.7097, 0.6374], ["Si", 0.2917, 0.0685, 0.1243], ["Si", 0.4056, 0.4003, 0.2768], ["O", 0.0763, 0.3102, 0.3261], ["Si", 0.3816, 0.919, 0.9544], ["Si", 0.1946, 0.3381, 0.3756], ["Si", 0.3395, 0.2328, 0.7058], ["O", 0.6684, 0.882, 0.7841], ["O", 0.2103, 0.9644, 0.1493], ["O", 0.0816, 0.5941, 0.4525], ["Si", 0.6173, 0.6339, 0.0074], ["O", 0.0177, 0.0979, 0.664], ["O", 0.1992, 0.5546, 0.8057], ["O", 0.2118, 0.7542, 0.2231], ["O", 0.2073, 0.0092, 0.6804], ["Ti", 0.7457, 0.8377, 0.6698], ["O", 0.5761, 0.4406, 0.5568], ["Si", 0.4025, 0.576, 0.1301], ["O", 0.4931, 0.6345, 0.0507], ["O", 0.7422, 0.7762, 0.4055], ["O", 0.3786, 0.0284, 0.0288], ["O", 0.7993, 0.0896, 0.2071], ["Si", 0.3689, 0.1799, 0.3427], ["Si", 0.4638, 0.0755, 0.5605], ["Si", 0.0739, 0.5336, 0.7687], ["Si", 0.8385, 0.057, 0.3299], ["O", 0.8406, 0.7523, 0.2167], ["Ti", 0.2073, 0.2249, 0.9356], ["O", 0.5902, 0.3886, 0.7651], ["O", 0.5941, 0.1005, 0.5775], ["O", 0.9282, 0.3935, 0.03], ["O", 0.3138, 0.9277, 0.8422], ["Si", 0.8789, 0.1367, 0.1071], ["O", 0.2828, 0.8087, 0.6559], ["Si", 0.9836, 0.668, 0.4969], ["Si", 0.3264, 0.743, 0.2969], ["Ti", 0.2329, 0.6357, 0.9429], ["O", 0.8325, 0.7209, 0.7226], ["O", 0.0091, 0.6455, 0.8059], ["O", 0.8132, 0.2111, 0.0229], ["O", 0.4058, 0.1287, 0.6688], ["O", 0.6371, 0.541, 0.9168], ["Si", 0.2733, 0.853, 0.1557], ["Si", 0.9008, 0.0423, 0.6969], ["O", 0.8762, 0.9335, 0.3326], ["Ti", 0.9887, 0.7893, 0.737], ["O", 0.2619, 0.5844, 0.5856], ["O", 0.7394, 0.379, 0.1325], ["O", 0.3788, 0.8539, 0.2397], ["O", 0.6481, 0.7433, 0.9436], ["O", 0.6868, 0.6963, 0.5967], ["O", 0.9746, 0.2105, 0.1625], ["Ti", 0.8704, 0.9508, 0.9416], ["O", 0.0652, 0.5081, 0.6397], ["O", 0.8669, 0.337, 0.3022], ["O", 0.273, 0.4062, 0.2889], ["Si", 0.6332, 0.8663, 0.9159], ["Si", 0.8059, 0.341, 0.0201], ["O", 0.6291, 0.5956, 0.4171], ["O", 0.4416, 0.4569, 0.1607], ["Si", 0.7087, 0.0507, 0.5444], ["O", 0.9304, 0.8199, 0.9045], ["O", 0.231, 0.1673, 0.0707], ["O", 0.7536, 0.5218, 0.7271], ["O", 0.1797, 0.4097, 0.4859], ["O", 0.4641, 0.4609, 0.3793], ["Si", 0.9646, 0.2524, 0.2909], ["Si", 0.775, 0.4158, 0.2583], ["O", 0.726, 0.9353, 0.9813], ["Ti", 0.4036, 0.8071, 0.5401], ["Si", 0.2358, 0.8971, 0.7385], ["Si", 0.7875, 0.6204, 0.6478], ["Si", 0.6845, 0.4563, 0.8285], ["O", 0.8069, 0.0938, 0.6241], ["O", 0.3447, 0.0975, 0.2422], ["O", 0.1319, 0.7413, 0.9864], ["O", 0.7555, 0.3767, 0.9027], ["Si", 0.8118, 0.6362, 0.1622], ["O", 0.2128, 0.2157, 0.663], ["O", 0.8934, 0.9093, 0.6767], ["Si", 0.5025, 0.4221, 0.6716], ["O", 0.5353, 0.7838, 0.4569], ["O", 0.4081, 0.3312, 0.6498], ["O", 0.6885, 0.6253, 0.1179], ["O", 0.2565, 0.2276, 0.3966], ["O", 0.1343, 0.344, 0.9725], ["Si", 0.1403, 0.1142, 0.7127], ["O", 0.3257, 0.2466, 0.8412], ["O", 0.3866, 0.6381, 0.2483], ["O", 0.4342, 0.9504, 0.559], ["O", 0.1282, 0.1342, 0.8476], ["Ti", 0.3467, 0.6328, 0.7063], ["O", 0.4399, 0.277, 0.2837], ["O", 0.2927, 0.57, 0.0588], ["Ti", 0.0004, 0.6858, 0.9634], ["O", 0.4324, 0.1279, 0.4429], ["O", 0.1122, 0.8543, 0.7796], ["O", 0.9356, 0.1438, 0.3625], ["O", 0.7039, 0.9216, 0.5618], ["O", 0.9315, 0.033, 0.0471], ["O", 0.5097, 0.9009, 0.9303], ["O", 0.0777, 0.5501, 0.9893]]}, "run_times": ["r²SCAN and HSE06 on the channel's crystal in our DFT code (8 atoms): 8 s on 16 vCPUs (Intel Xeon).", "melt, quench and vibrations of the glass with PET-MAD, 6 runs (120 atoms): 1,881 to 2,859 s each on 4 vCPUs (AMD EPYC).", "r²SCAN relaxation of the glass in our DFT code, 6 runs (120 atoms): 203 to 392 s each on 16 vCPUs (AMD EPYC).", "levels of the glass in our DFT code, once with HSE06 and twice with dielectric-dependent PBE0, 6 runs (120 atoms): 291 to 526 s each on 16 vCPUs (AMD EPYC, Intel Xeon).", "melt and quench of the insulator on the channel with PET-MAD, 10 runs (285 atoms): 1,170 to 2,251 s each on 16 vCPUs (AMD EPYC).", "r²SCAN relaxation of the stack in our DFT code, 10 runs (381 atoms): 179 to 262 s each on 16 vCPUs (AMD EPYC, Intel Xeon)."]}